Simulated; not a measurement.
{"formula": "MgZnSe2", "space_group": "Pmn2_1", "property": "point defect", "of": {"defect": "Zn on Se's site", "site": ["Se", "2a", 0, 0.4262, 0.129]}, "method": {"name": "r²SCAN+rVV10 supercell at one k-point, searched from several starting structures in PBEsol, corrected for its size, and set against HSE06's band edges", "program": "VASP 6.6.1, with our DFT code for the band edges and the permittivity, and pydefect 0.10.1 for the correction", "known_error": "This sort of defect wasn't checked systematically, but donors' levels deeper than 0.1 eV were 0.4 eV from measured ones on average, and anion vacancies' 0.6 eV; formation energies were 0.5 eV off for Schottky and Frenkel pairs, nearly all in halides, and a like calculation of neutral oxygen vacancies was 0.8 eV off."}, "notes": ["Charges from +2 to −4 were calculated, in a supercell of 48 atoms whose images lie 9.8 Å apart. There, at one mean-value k-point, away from Γ, VASP relaxed 24 defect structures with PBEsol, and then, with r²SCAN+rVV10, the best at each charge that the defect held. A relaxation stops, often at its first step in the second functional, once it is predicted to gain under 4 meV more in the first or 8 meV in the second, and that gain is counted. One that runs out of steps may have up to 50 meV left. The size correction (after Kumagai and Oba) uses a static permittivity of 7.6 to 8.2 by axis. Of two sites it is on the one that is lowest at a charge of −4, by 1.38 eV in PBEsol. Its other charges were started only there, and on another site its levels may differ.", "The remaining notes are on the crystal's structure and ground state.", "The gap in r²SCAN+rVV10 is typically 20 to 30% too narrow, by our tests."], "caution": "Some of these results are doubtful; see the notes after them.", "values": {"host_band_gap_eV": 3.01, "stable_charges": [2, 1, 0, -1], "transition_levels": [{"charges": "+2/+1", "above_valence_band_eV": 1.41, "below_conduction_band_eV": 1.6}, {"charges": "+1/0", "above_valence_band_eV": 1.84, "below_conduction_band_eV": 1.17}, {"charges": "0/-1", "above_valence_band_eV": 2.42, "below_conduction_band_eV": 0.59}], "formation_energy_with_fermi_level_at_valence_band_top_eV": {"+2": -0.15, "+1": 1.25, "0": 3.09, "-1": 5.51, "-2": 8.57}, "formation_energy_with_fermi_level_in_mid_gap_eV": 2.76, "growth_for_these_energies": {"favours_the_defect": "most", "chemical_potentials_from_elements_at_0_K_eV": {"Zn": 0.0, "Se": -1.66}, "in_equilibrium_with": ["the phases into which the crystal would decompose, in its place", "elemental Zn", "solid ZnSe from the Materials Project"]}, "opposite_growth": {"chemical_potentials_from_elements_at_0_K_eV": {"Zn": -1.59, "Se": -0.07}, "in_equilibrium_with": ["the phases into which the crystal would decompose, in its place", "solid MgSe from the Materials Project", "solid ZnSe from the Materials Project", "solid MgSe₂ from the Materials Project"], "adds_to_formation_energy_eV": 3.18}, "unpaired_electrons": {"+2": 0, "+1": 1, "0": 0, "-1": 1}, "capture_of_a_carrier": {"charge_before": 2, "captures": "electron", "zero_phonon_line_eV": 1.6, "relaxation_energy_eV": 0.66, "mean_phonon_energy_meV": 17, "huang_rhys_factor": 39.5, "classical_barrier_to_nonradiative_capture_eV": 0.33, "emission_peak_if_radiative_eV": 0.94, "emission_width_at_300_K_eV": 0.44}}, "structure": {"cell": {"a": 4.079, "b": 7.131, "c": 6.657}, "sites": [["Mg", "2a", 0, 0.0864, 0], ["Zn", "2a", 0, 0.4209, 0.499], ["Se", "2a", 0, 0.0958, 0.6168], ["Se", "2a", 0, 0.4262, 0.129]], "relaxed_in": "r²SCAN+rVV10", "starting_structure": "a calculated one from the Alexandria database"}, "ground_state": {"method": "r²SCAN+rVV10", "program": "our DFT code", "energy_above_hull_meV_per_atom": 27, "magnetic_order": "none"}, "notes_on_the_results": {"notes": ["Aligned by the mean electrostatic potential, HSE06's valence-band top lies 0.34 eV below r²SCAN+rVV10's, and its conduction-band bottom 0.18 eV above r²SCAN+rVV10's, whose gap is 2.50 eV with the supercell's settings. Unless it is said below, a deep level stays put while those edges move, so its depth changes by that edge's shift.", "At a charge of −1, with one unpaired electron and 64% of the atoms' spin on three Zn, it has 3 Zn at 2.37 to 2.41 Å and 1 Mg at 2.73 Å, where Se had 3 Zn at 2.47 Å and 1 Mg at 2.57 Å, and lies 0.4 Å off the site, and one Zn atom has moved 0.9 Å off its site. At a charge of 0, it has 3 Zn at 2.38 to 2.72 Å and 1 Mg at 2.82 Å, where Se had 3 Zn at 2.47 Å and 1 Mg at 2.57 Å, and lies 0.5 Å off the site, and one Zn atom has moved 0.7 Å off its site. At a charge of +1, with one unpaired electron and 63% of the atoms' spin on three Zn, it has 3 Zn at 2.47 to 2.97 Å and 1 Mg at 3.03 Å, where Se had 3 Zn at 2.47 Å and 1 Mg at 2.57 Å, and lies 0.5 Å off the site. At a charge of +2, it has 3 Zn at 2.76 Å and 2 Se at 3.15 Å, where Se had 3 Zn at 2.47 Å and 1 Mg at 2.57 Å (of which 1 Mg is now 3.67 Å away), and lies 0.9 Å off the site.", "At a charge of −2 it or the atoms near it can rearrange, but the best such structure that was found misses being stable by 0.05 eV where it comes nearest: it has 3 Zn at 2.30 to 2.40 Å and 1 Mg at 2.64 Å, where Se had 3 Zn at 2.47 Å and 1 Mg at 2.57 Å, and lies 0.4 Å off the site, and one Zn atom has moved 1.0 Å off its site.", "These energies put the crystal 27 meV per atom above its competing phases of other formulas, which is within the functional's error, so it is taken as level with them, which narrows the chemical potentials' range or fixes them.", "At a charge of +2 the defect can capture an electron from the conduction-band bottom, which frees 1.60 eV. The atoms then move, by 5.9 amu^½ Å in mass-weighted distance, and give 0.66 eV to phonons, so the emission peaks at 0.94 eV. Of that relaxation, 0.11 eV is the correction for the cell's size, mostly for the ions' polarisation beyond it. The motion and its forces are only those within the cell. By the forces that set off that motion, the phonons' mean energy is 17 meV, and so the Huang–Rhys factor is 39. That makes the band 0.25 eV wide at half its height in the cold, and 0.44 eV at 300 K. The two states' parabolas cross 0.33 eV up, which is the classical barrier to capture without light. Any error in HSE06's gap passes into these energies. Stiff modes rule the phonons' mean energy, so the Huang–Rhys factor is a lower bound. In our tests in GaN, this method's emission peaks were 0.15 to 0.9 eV too low.", "With the Fermi level at the valence-band top, the formation energy is 12.81 eV at a charge of −3 and 16.97 eV at −4. By these runs those charges are never stable, and in a larger cell the defect may not keep them.", "With the Fermi level less than 0.08 eV above the valence-band top its energy is below zero, so it would form until it had pushed the Fermi level back.", "Only the nearest neighbours are listed, so longer bonds may be left out. HSE06 often makes so wide a gap too narrow, by a few tenths of an eV or, in the widest, by over 2 eV, so levels may lie further from one edge or both than is given, and one just inside the true gap may be missed. The edges' error also passes into the formation energies of charged states, and of those with a shallow or localised carrier.", "Another form of this crystal is 3 meV per atom lower, so this one may be unstable to a distortion that this supercell can't hold."]}, "run_times": {"this_property": ["Our DFT code, r²SCAN single point, 2 runs (8 atoms): 9 s (54 k-points) and 15 s (192 k-points) on 4 vCPUs (AMD EPYC).", "Our DFT code, r²SCAN single point with band energies, 3 runs (8 atoms): from 8 s (54 k-points, bands at 4 k-points) to 15 s (108 k-points, bands at 4 k-points) on 4 vCPUs (AMD EPYC), summing to 37 s.", "Our DFT code, HSE06 single point (8 atoms, 54 k-points): 28 s on 16 vCPUs (AMD EPYC).", "Our DFT code, r²SCAN DFPT Γ-point phonons, permittivity and Born charges with their ground state (8 atoms, 90 k-points, further k-points of its own for the field's response): 63 s on 16 vCPUs (AMD EPYC).", "pydefect, finite-size charge corrections, 29 runs: 2 to 3 s each on 4 vCPUs (AMD EPYC), summing to 60 s.", "Its runs, timed or not, include those on the perfect crystal, and any on an element, but not those behind its hull of competing phases."]}}